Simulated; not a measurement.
{"formula": "Rb3Mn4F12", "space_group": "Im-3m", "property": "Bader charges", "method": {"name": "r²SCAN+U (U = 1.7 eV on Mn), with Bader's analysis of the density", "program": "our DFT code", "known_error": "In our tests on over 100 crystals, our DFT code's and VASP's mean charges of an element differed by 0.01 e in the median, and by about 0.3 e at most, in perchlorates, where our DFT code's match a calculation with all the electrons."}, "notes": ["A Bader charge is not an oxidation state: in a salt it's usually smaller, and in an alloy it also counts how the atoms share the space.", "Our own script averages the atoms' charges, and gives any maximum of the density on a bond between two like atoms of a non-metal or metalloid to those atoms.", "Electrons between the atoms, as in an electride, count as an atom's unless the density has a maximum there.", "The remaining notes are on the crystal's structure and ground state.", "r²SCAN+U can choose the wrong magnetic order, or give one to a crystal that really has none."], "caution": "The crystal's structure or ground state is in some doubt; see the notes after the results.", "values": {"mean_charges_e": {"Rb": 0.9, "Mn": 1.77, "F": -0.81}, "mean_basin_volumes_Å3": {"Rb": 21.8, "Mn": 9.2, "F": 14.5}}, "structure": {"cell": {"a": 8.307}, "sites": [["Rb", "6b", 0, 0.5, 0.5], ["Mn", "8c", 0.25, 0.25, 0.25], ["F", "24h", 0, 0.2552, 0.2552]], "relaxed_in": "r²SCAN+U (U = 1.7 eV on Mn)", "starting_structure": "a calculated one from the Alexandria database"}, "ground_state": {"method": "r²SCAN+U", "program": "our DFT code", "energy_above_hull_meV_per_atom": 14, "magnetic_order": "ferromagnetic"}, "notes_on_the_results": {"notes": ["The basins leave out 4% of the cell, where the density is under 0.001 electrons per bohr³.", "The remaining notes are on the crystal's structure and ground state.", "The crystal comes out as a metal with its U, which suits insulators: a U favours moments, and an order of charges or orbitals that would open a gap can be missed."]}, "run_times": {"this_property": ["Our DFT code, r²SCAN+U single point with Bader charges (19 atoms, 8×8×8 k-mesh, spin-polarised): 39 s on 16 vCPUs (Intel Xeon)."]}}